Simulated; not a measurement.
{"formula": "Hf4NiCuSb2", "space_group": "Pm", "property": "Mössbauer parameters", "of": {"nucleus": "121Sb"}, "method": {"name": "r²SCAN", "program": "dft", "known_error": "In our tests its isomer shifts missed 16 measured ones by 0.5 mm/s on average, and its quadrupole couplings missed 83 measured ones of various elements, three of them Sb's, by 10% in the median."}, "notes": ["The parameters are for atoms at rest. Velocities are for the γ ray of 37.13 keV. The coupling is eQVzz, for the ground level's tabulated quadrupole moment Q of −543 mb (Stone, IAEA, INDC(NDS)-0833, 2021). A site's number counts its element's sites in the structure's order.", "The hyperfine field rests on the calculated magnetic order, leaves out its orbital and dipolar parts, and isn't given as a value. At Sb in Pd₂MnSb it was 15% too large (Phys. Rev. C 13, OSTI 7362589).", "The isomer shift is against InSb, from the density at the nucleus by a straight line that is fitted to the measured shifts of 16 sites. In our tests that line put InSb itself at +0.47 mm/s, and not at zero. How well it ranks similar crystals hasn't been tested.", "Spin–orbit coupling is left out, which can move the gradients at and beside Hf and Sb. In our tests it moved some heavy elements' by next to nothing, and Bi's in Bi₂Se₃ by over half.", "The gradients are those of the magnetic state, whose order, uneven filling of the orbitals or slight distortion can give a site a gradient or an asymmetry that the structure's symmetry forbids."], "caution": "The crystal's structure or ground state is in some doubt; see the notes after the results.", "structure": {"cell": {"a": 5.573, "b": 3.796, "c": 7.756, "beta": 109.02}, "sites": [["Hf", "1a", 0, 0, 0], ["Hf", "1a", 0.4295, 0, 0.4798], ["Hf", "1b", 0.0631, 0.5, 0.6559], ["Hf", "1b", 0.4856, 0.5, 0.1171], ["Ni", "1a", 0.3662, 0, 0.8515], ["Cu", "1b", 0.1189, 0.5, 0.2737], ["Sb", "1a", 0.8587, 0, 0.3503], ["Sb", "1b", 0.626, 0.5, 0.7773]], "relaxed_in": "r²SCAN", "starting_structure": "a calculated one from the Open Quantum Materials Database"}, "values": {"sites": {"Sb1": {"isomer_shift_mm_per_s": 2.33, "quadrupole_coupling_mm_per_s": 1.0, "Vzz_1e21_V_per_m2": -2.27, "asymmetry": 0.71, "Vzz_axis": "at 88° to its shortest bond (to Cu)", "contact_hyperfine_field_T": null}, "Sb2": {"isomer_shift_mm_per_s": 2.56, "quadrupole_coupling_mm_per_s": -0.7, "Vzz_1e21_V_per_m2": 1.6, "asymmetry": 0.35, "Vzz_axis": "at 52° to its shortest bond (to Ni)", "contact_hyperfine_field_T": null}}, "mean_isomer_shift_mm_per_s": 2.45}, "ground_state": {"method": "r²SCAN", "program": "dft", "energy_above_hull_meV_per_atom": 45, "magnetic_order": "antiferromagnetic", "kind_of_order_is_decided_in_this_method": false}, "notes_on_the_results": {"notes": ["At Sb1 the calculation gives a contact hyperfine field of size 0.1 T.", "At Sb2 the calculation gives a contact hyperfine field of size 1.2 T.", "By Löwdin's projections, Sb1's valence shell holds 1.47 s and 3.85 p electrons, of which the p orbital along the axis of Vzz holds 1.29 electrons, and the two across it 1.28 each on average; Sb2's valence shell holds 1.45 s and 3.80 p electrons, of which the p orbital along the axis of Vzz holds 1.24 electrons, and the two across it 1.28 each on average. These counts move charge from anions to cations, so they compare only between sites with like neighbours, and to about 0.03 electron. In our tests an imbalance of under 0.2 electron followed the gradient poorly. In a few test crystals an s electron was worth about −19 mm/s of shift, and a p electron +1.", "The remaining notes are on the crystal's structure and ground state.", "The magnetic order is undecided, since the lowest states are too close to rank with confidence. DFT often gives a metal weak moments that the real one lacks, so this one's may not be real."]}, "run_times": {"this_property": ["r²SCAN single point with electric field gradients, 2 runs (16 atoms, spin-polarised): 3.4 min (320 k-points) and 5.5 min (594 k-points) on 16 vCPUs (AMD EPYC).", "r²SCAN single point (16 atoms, 320 k-points, spin-polarised): 3.9 min on 16 vCPUs (AMD EPYC).", "Together these used 3.4 vCPU-hours."]}}